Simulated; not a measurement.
{"formula": "Sr3Cu2Ga7", "space_group": "R-3m", "property": "plasma frequency and Fermi velocity", "method": {"name": "r²SCAN", "program": "The DFT code and BoltzTraP2 26.3.1", "known_error": "In our tests on 28 metals, its plasma frequencies missed the measured ones by 13% in the median and were mostly too high, most of all in the magnets Fe and FeSn, at 1.7 and 2.6 times the measured."}, "notes": ["BoltzTraP2 interpolated the bands from 663 irreducible k-points. The sums over the Fermi surface are at 300 K, without spin–orbit coupling. The plasma frequency is Drude's, unscreened. All electrons are taken to have one mean free path λ, which isn't calculated. Correlations that make electrons heavier are left out."], "values": {"plasma_frequency_eV": 5.03, "rms_fermi_velocity_1e5_m_per_s": 7.12, "resistivity_times_mean_free_path_1e-16_ohm_m2": 14.8, "lowest_plasma_frequency_eV": 4.35, "highest_plasma_frequency_eV": 5.33, "resistivity_times_mean_free_path_along_best_axis_1e-16_ohm_m2": 13.4, "resistivity_times_mean_free_path_along_worst_axis_1e-16_ohm_m2": 18.6}, "structure": {"cell": {"a": 5.661, "c": 26.089}, "sites": [["Sr", "3a", 0, 0, 0], ["Sr", "6c", 0, 0, 0.1425], ["Cu", "6c", 0, 0, 0.3369], ["Ga", "3b", 0, 0, 0.5], ["Ga", "18h", 0.1625, 0.8375, 0.2575]], "relaxed_in": "r²SCAN", "starting_structure": "a calculated one from the Alexandria database"}, "ground_state": {"method": "r²SCAN", "program": "dft", "energy_above_hull_meV_per_atom": 109, "magnetic_order": "none"}, "notes_on_the_results": {"notes": ["The plasma frequency is 5.33 eV in the ab plane and 4.35 along c, with a root mean square of 5.03. On their own k-mesh, these sums have 0.38 states per eV and atom at the Fermi level.", "The resistivity times λ is 13.4 × 10⁻¹⁶ Ω m² in the ab plane and 18.6 along c, with a harmonic mean of 14.8."]}, "run_times": {"this_property": ["r²SCAN single point with band energies (12 atoms, 196 k-points, bands at 40 k-points): 17 s on 4 vCPUs (AMD EPYC).", "r²SCAN single point with band energies, 6 runs (12 atoms, 196 k-points): from 10 s (bands at 98 k-points) to 36 s (bands at 320 k-points) on 16 vCPUs (AMD EPYC), summing to 2.4 min.", "BoltzTraP2, band interpolation and Boltzmann transport, 4 runs (12 atoms): from 6 s (5 bands, 40 irreducible k-points) to 10 s (6 bands, 663 irreducible k-points) on 4 vCPUs (AMD EPYC), summing to 34 s.", "Together these used 42 vCPU-minutes."]}}